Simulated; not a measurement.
{"formula": "CaPtIn6", "space_group": "P4/mmm", "property": "optical response and colour of a metal", "method": {"name": "r²SCAN", "program": "dft", "known_error": "In our tests on 21 metals, its reflectance near 633 nm missed the measured one by 4 percentage points in the median, but by 19 to 28 in copper, TiN and AuAl₂, and in an earlier test by 38 in VN."}, "notes": ["The spectrum is that of independent particles, without local fields or spin–orbit coupling. The free electrons' damping isn't calculated, but taken as 0.1 eV. The transitions between bands are smeared by 0.1 eV, and their lifetimes, which would smooth peaks and dips, are left out.", "A reflectance is a flat surface's at normal incidence, and the colour is that of its mirror reflection in daylight. They and ε are means over polarisations. The film is free-standing and has that mean ε, and the sunlight is AM1.5G. The sphere is far smaller than the wavelength, and a value for a range is a mean over photon energy. The dip is the lowest clear local minimum from 390 to 750 nm, and its place is only rough.", "The lowest plasmon is taken as the first energy at which ε₁ rises through zero with an ε₂ under 2, or under 5 if that zero is sharp. The strongest peak of energy loss can lie far higher. Over 8 eV ε₁ often grazes zero, so the plasmon can be many eV wide, and another zero could have counted. Its energy hasn't been tested against measurement."], "values": {"unscreened_plasma_energy_of_free_electrons_eV": 5.08, "least_unscreened_plasma_energy_over_polarisations_eV": 4.84, "polarisation_of_plasmon_and_onset": "none, as they are those of the mean ε", "lowest_plasmon_eV": 11.73, "interband_onset_eV": null, "reflectance_percent": {"450 nm": 67, "550 nm": 65, "633 nm": 62, "650 nm": 61}, "permittivity_at_633_nm": {"ε1": -1.9, "ε2": 31}, "dip_in_reflectance": {"wavelength_nm": 740, "reflectance_percent": 57}, "interband_ε2": {"0.5 eV": 66, "0.75 eV": 37, "1 eV": 26, "1.25 eV": 27, "1.5 eV": 26, "2 eV": 31, "3 eV": 13, "5 eV": 4.1}, "plasmonic_quality_−ε1/ε2_at_633_nm": 0.06, "colour_CIELAB": {"L*": 84, "a*": 0, "b*": -2, "C*": 2}, "sunlight_absorbed_by_an_opaque_piece_percent": 34, "daylight_through_a_10_nm_film_percent": 15, "width_of_hyperbolic_range_eV": 0.0, "absorption_of_a_small_sphere_in_water_um2_per_um3": {"400 to 700 nm": 11, "700 to 1350 nm": 5.1}, "mean_interband_ε2_from_800_to_2500_nm": 33}, "structure": {"cell": {"a": 4.572, "c": 9.682}, "sites": [["Ca", "1a", 0, 0, 0], ["Pt", "1b", 0, 0, 0.5], ["In", "2h", 0.5, 0.5, 0.1422], ["In", "4i", 0, 0.5, 0.3363]], "relaxed_in": "r²SCAN", "starting_structure": "a calculated one from the Open Quantum Materials Database"}, "ground_state": {"method": "r²SCAN", "program": "dft", "energy_above_hull_meV_per_atom": 38, "magnetic_order": "none"}, "notes_on_the_results": {"notes": ["The free electrons' plasma energy is 5.08 eV (5.2 across c and 4.8 along c). The mean ε₁ first rises through zero at 1.61 eV, but with an ε₂ of 27 that is too damped to count as a plasmon. The lowest zero that is sharp, or has little loss, is the plasmon at 11.73 eV.", "The mean ε₂ of the transitions between bands is already over 1 at 0.3 eV, the lowest energy that is looked at, so no onset is given. A clear window, in which it stays under 1 just above the plasmon, is looked for only where the plasmon lies under 5 eV.", "At 633 nm, by axis, ε is 3.1 + 32i across c and −12 + 29i along c. Depending on the polarisation, it reflects 60% across c and 68% along c, a contrast of 8 points.", "The absorption of a small sphere of it in water has no strong, clear peak between 0.5 and 5 eV, but rises to 126 μm² per μm³ by 5 eV. The sphere's plasmon needs ε₁ near −3.5 and a small ε₂.", "From 1.58 eV to 2.00 eV, ε₁ is negative for one polarisation and positive for another, and that is the widest of several such stretches. But to count as hyperbolic it has to be larger in size than ε₂ in both, and no such range is 0.05 eV wide. Within that stretch it comes nearest at 1.84 eV, where ε is 4.4 + 27i across c and −9.7 + 36i along c."]}, "run_times": {"this_property": ["r²SCAN single point with independent-particle optics (8 atoms, 294 k-points, 147-point k-mesh for the optics, 121 bands, k·p interpolation between the k-points): 87 s on 4 vCPUs (AMD EPYC)."]}}